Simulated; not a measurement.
{"material": "amorphous SiO₂/largely crystalline HfO₂ with an oxide layer of 75% Pa and 25% Eu", "family": "dipole layers between amorphous silica and largely crystalline hafnia", "design": {"dopant": "Pa", "codopant": "Eu", "share": 25}, "added_cations_1e14_per_cm2": {"Eu": 1.81, "Pa": 5.44}, "method": "Learned potentials made this structure. NEP89 quenched the two films, and PET-MAD relaxed them, and then, with every mass set to 25 u, melted the middle of the stack at 5000 K, held it at 3200 K for 4.5 ps, cooled it to 1400 K in 9 ps and then to 100 K, and relaxed it. r²SCAN in VASP at 420 eV (PAW, Γ point, dipole correction) then relaxed it for up to 12 steps, towards 0.12 eV/Å. Atoms tagged 0 stayed where the potentials put them, and those tagged 2 moved as one body. A threshold shift is the vacuum step of a blank, which is the same stack with a layer of HfO₂, less this stack's. The learned potential is poor for open 4f shells, so it melted Y in place of Eu, and only the DFT relaxation tells the two apart. There Eu is trivalent, with its 4f electrons held in the core, so their levels are left out of the gap. Our DFT code has no PAW file of Eu, Gd or Yb with 4f in the core, so VASP calculated these cells. The undoped ones are our DFT code's.", "check_against_measurements": "This method missed its check: for six elements, differences between mean shifts were 0.32 V off, where 0.25 was allowed and predicting no change gives 0.44. That supports a large change's direction, and not its size. The other quantities are unchecked. No measured shift was compared for Eu. No measured shift was compared for Pa.", "limits": "There is no silicon channel, gate metal or fixed charge, and the layer was put at the interface by hand. The potentials have no explicit long-range electrostatics. PET-MAD's energies favour large dipoles more than r²SCAN's do, so it probably exaggerates differences between layers. The slab's free faces can set its gap. The melt's height is fixed by an assumed volume for each oxide, which the added thickness mostly repeats.", "note": "This is one small glass. Its step scatters from glass to glass by 0.6 to 1.2 V, depending on the layer, so only the mean of many is a prediction. A state's shares are of its weight inside VASP's PAW spheres, and another division would give other shares.", "zero_of_the_shifts": "The blank only adds HfO₂ to HfO₂, which should shift nothing, yet its vacuum step lies 0.26 ± 0.05 V from that of the stack with no layer, for an unknown cause. So the zero of these shifts is unsure by about that much, and those from the blank were mostly more negative than the measured ones.", "threshold_shift_of_all_cells_V": {"mean": -0.34, "standard_error": 0.055, "cells": 128, "mean_from_the_stack_with_no_layer": -0.075}, "r2SCAN": {"vacuum_step_hafnia_less_silica_eV": -1.443, "slab_gap_eV": 2.798, "highest_filled_state_shares": {"O": 0.72, "Si": 0.0, "Hf": 0.02, "Pa": 0.25, "Eu": 0.01}, "lowest_empty_state_shares": {"O": 0.02, "Si": 0.0, "Hf": 0.01, "Pa": 0.97, "Eu": 0.0}, "threshold_shift_V": 0.092, "largest_force_left_eV_per_angstrom": 0.334, "dopants": {"Eu": {"effective_coordination_number": 5.82, "oxygen_bond_angstrom": 2.362, "share_of_its_oxygens_on_Si": 0.36, "share_of_its_oxygens_on_Hf": 0.27}, "Pa": {"effective_coordination_number": 5.19, "oxygen_bond_angstrom": 2.176, "share_of_its_oxygens_on_Si": 0.38, "share_of_its_oxygens_on_Hf": 0.59}}, "Si_O_Si_bridges": 40, "oxygens_on_one_Si": 17, "O_O_bonds": 0}, "structure_from_the_learned_potentials": {"cell_angstrom": [10.5, 10.5, 30.0], "elements": "O O O O Si O O Si O Si O Si O O O O O Si Si O O Si Si Si O Si O O O Si O O O Si Si O O O Si O Si O O Si O Si O O Si O O O O O Si O O O O O O Si O Si Si O O O Si O O Si O O Hf O O O O O Hf O Hf Hf O O O Hf Hf O Hf Hf O O Hf Hf O O O O O O O O O Hf O O Hf Hf O O O O O O O Hf O O O Hf Hf Hf O Hf Hf O O O Hf O O O Hf O O O Hf O Hf O Hf O O O Pa Pa O Eu O O O O Pa O Pa O O O O O O Pa Pa O O O Eu O", "tags": "11101010110011101010101001111111010100000111000000000001100111001111000111221212221211212222211111112212122121221211212111211122221221122111212211111111111111111111111111", "positions_angstrom": [[9.802, 5.623, 12.177], [5.858, 0.78, 10.236], [2.248, 3.757, 18.862], [5.884, 2.443, 5.716], [9.856, 1.678, 10.901], [0.564, 1.267, 5.631], [5.683, 3.258, 14.607], [8.22, 1.629, 8.516], [8.692, 5.922, 9.532], [3.208, 5.66, 14.309], [4.979, 0.571, 7.481], [3.121, 4.092, 7.898], [5.781, 8.853, 11.77], [2.555, 7.359, 9.864], [7.298, 9.278, 16.218], [8.508, 2.124, 5.476], [9.834, 0.094, 11.26], [9.2, 8.319, 6.093], [1.44, 8.362, 9.254], [8.0, 7.351, 5.487], [4.139, 2.725, 12.427], [5.835, 0.018, 8.734], [5.051, 10.034, 10.94], [1.862, 1.843, 8.993], [3.276, 1.653, 5.847], [3.858, 6.581, 9.318], [8.496, 2.079, 10.032], [5.128, 6.696, 10.297], [0.836, 8.822, 12.633], [0.509, 7.293, 19.641], [7.201, 6.582, 11.88], [3.4, 5.021, 9.199], [7.012, 6.582, 7.764], [6.355, 7.561, 10.946], [3.934, 6.487, 6.385], [1.664, 9.78, 10.109], [9.583, 1.3, 7.712], [5.411, 6.386, 5.691], [4.66, 1.943, 6.665], [0.157, 7.94, 5.444], [6.974, 6.236, 6.163], [1.775, 1.37, 12.411], [3.079, 1.912, 10.071], [6.988, 2.787, 15.471], [1.915, 0.639, 7.901], [9.534, 1.0, 6.109], [1.792, 3.168, 8.03], [2.84, 7.321, 5.526], [8.152, 7.243, 8.724], [7.395, 0.229, 8.328], [2.162, 9.77, 5.64], [4.149, 7.168, 7.827], [7.429, 4.682, 5.844], [3.195, 5.057, 6.61], [1.643, 8.293, 6.023], [4.424, 5.204, 13.334], [4.881, 9.339, 9.401], [9.048, 9.944, 5.842], [7.467, 2.858, 7.758], [7.356, 8.176, 9.784], [6.596, 1.567, 16.517], [5.192, 3.763, 13.119], [4.41, 3.12, 7.755], [1.981, 0.748, 6.256], [3.175, 1.639, 11.693], [9.715, 2.777, 12.067], [0.537, 1.968, 9.872], [3.903, 0.139, 11.884], [7.337, 3.072, 6.15], [9.196, 7.953, 7.696], [1.437, 8.235, 7.62], [0.422, 9.384, 11.176], [3.922, 0.754, 20.674], [7.664, 3.828, 16.583], [2.222, 0.553, 24.128], [0.469, 6.952, 24.553], [3.95, 3.466, 20.881], [2.225, 9.8, 22.544], [0.304, 0.653, 20.487], [5.723, 9.807, 22.541], [9.221, 0.554, 24.126], [5.722, 7.28, 22.742], [9.01, 10.221, 20.334], [5.722, 0.557, 24.125], [9.252, 4.148, 18.683], [4.093, 7.778, 17.106], [5.722, 2.03, 22.735], [9.428, 5.206, 16.685], [7.473, 8.394, 23.024], [7.473, 4.511, 24.498], [5.722, 5.806, 24.129], [0.474, 3.139, 23.026], [3.973, 4.51, 24.501], [1.018, 9.201, 15.852], [7.44, 7.46, 19.241], [0.42, 2.327, 19.098], [5.737, 6.355, 18.952], [3.981, 6.004, 20.68], [0.412, 3.45, 20.823], [9.76, 4.463, 14.872], [0.472, 4.509, 24.498], [9.223, 7.275, 22.732], [9.119, 1.341, 18.723], [7.475, 6.954, 24.551], [5.773, 8.897, 18.866], [7.473, 3.144, 23.024], [2.222, 7.272, 22.738], [5.51, 0.95, 18.732], [3.971, 8.392, 23.028], [9.23, 4.994, 20.528], [7.472, 9.761, 24.499], [0.471, 9.759, 24.495], [5.59, 3.603, 18.86], [2.222, 2.022, 22.737], [0.602, 8.587, 20.692], [2.106, 1.232, 18.961], [3.97, 6.952, 24.556], [5.709, 4.907, 20.444], [9.223, 2.025, 22.737], [1.808, 4.937, 13.922], [2.088, 6.683, 19.146], [2.285, 4.935, 20.492], [3.972, 3.143, 23.026], [4.065, 7.563, 19.239], [7.428, 5.988, 20.733], [2.178, 10.166, 20.336], [2.222, 5.803, 24.13], [5.722, 4.558, 22.543], [3.971, 1.702, 24.552], [3.973, 9.761, 24.502], [3.87, 2.245, 19.167], [7.471, 1.704, 24.55], [9.22, 9.803, 22.541], [8.111, 2.257, 14.472], [5.657, 10.182, 20.469], [9.223, 4.552, 22.54], [0.472, 1.7, 24.556], [8.607, 9.198, 18.644], [9.178, 8.506, 16.74], [0.34, 2.745, 17.055], [9.222, 5.805, 24.124], [0.325, 8.013, 18.075], [0.473, 8.389, 23.024], [2.224, 4.551, 22.545], [3.587, 5.238, 15.845], [1.91, 2.116, 14.938], [10.249, 2.473, 14.315], [2.252, 3.624, 16.457], [4.004, 10.155, 15.47], [0.472, 6.697, 13.601], [0.94, 5.456, 16.902], [4.051, 8.7, 20.922], [3.768, 2.381, 17.137], [10.324, 0.53, 14.292], [8.262, 4.791, 11.315], [0.587, 5.993, 20.828], [5.465, 10.056, 16.747], [6.506, 3.932, 12.179], [9.908, 7.077, 15.499], [7.36, 0.818, 20.522], [2.758, 9.158, 18.728], [8.214, 6.84, 17.334], [9.396, 6.814, 19.582], [2.068, 7.677, 16.677], [7.364, 2.472, 18.653], [2.674, 7.231, 14.431], [0.026, 8.132, 10.117], [7.516, 3.474, 20.721], [1.944, 10.428, 14.123], [7.451, 8.735, 20.912]]}, "structure_after_r2SCAN": {"cell_angstrom": [10.5, 10.5, 30.0], "elements": "O O O O Si O O Si O Si O Si O O O O O Si Si O O Si Si Si O Si O O O Si O O O Si Si O O O Si O Si O O Si O Si O O Si O O O O O Si O O O O O O Si O Si Si O O O Si O O Si O O Hf O O O O O Hf O Hf Hf O O O Hf Hf O Hf Hf O O Hf Hf O O O O O O O O O Hf O O Hf Hf O O O O O O O Hf O O O Hf Hf Hf O Hf Hf O O O Hf O O O Hf O O O Hf O Hf O Hf O O O Pa Pa O Eu O O O O Pa O Pa O O O O O O Pa Pa O O O Eu O", "tags": "11101010110011101010101001111111010100000111000000000001100111001111000111221212221211212222211111112212122121221211212111211122221221122111212211111111111111111111111111", "positions_angstrom": [[10.04, 5.627, 12.003], [5.868, 0.786, 10.244], [2.394, 3.9, 18.642], [5.884, 2.443, 5.716], [9.845, 1.652, 10.871], [0.564, 1.267, 5.631], [5.86, 3.262, 14.469], [8.22, 1.629, 8.516], [8.693, 5.907, 9.506], [3.459, 5.724, 14.267], [4.979, 0.571, 7.481], [3.121, 4.092, 7.898], [5.815, 8.855, 11.784], [2.567, 7.363, 9.868], [7.394, 9.173, 16.171], [8.508, 2.124, 5.476], [9.831, 0.077, 11.259], [9.2, 8.319, 6.093], [1.458, 8.365, 9.244], [8.0, 7.351, 5.487], [4.22, 2.766, 12.383], [5.835, 0.018, 8.734], [5.072, 10.036, 10.954], [1.862, 1.843, 8.993], [3.276, 1.653, 5.847], [3.874, 6.585, 9.324], [8.487, 2.082, 10.03], [5.138, 6.712, 10.32], [0.83, 8.763, 12.59], [0.679, 7.43, 19.502], [7.289, 6.556, 11.842], [3.417, 5.024, 9.197], [7.012, 6.582, 7.764], [6.387, 7.551, 10.961], [3.934, 6.487, 6.385], [1.669, 9.773, 10.128], [9.583, 1.3, 7.712], [5.411, 6.386, 5.691], [4.66, 1.943, 6.665], [0.157, 7.94, 5.444], [6.974, 6.236, 6.163], [1.82, 1.464, 12.46], [3.074, 1.926, 10.083], [7.142, 2.742, 15.338], [1.915, 0.639, 7.901], [9.534, 1.0, 6.109], [1.792, 3.168, 8.03], [2.84, 7.321, 5.526], [8.152, 7.243, 8.724], [7.395, 0.229, 8.328], [2.162, 9.77, 5.64], [4.149, 7.168, 7.827], [7.429, 4.682, 5.844], [3.195, 5.057, 6.61], [1.643, 8.293, 6.023], [4.655, 5.266, 13.263], [4.88, 9.344, 9.418], [9.048, 9.944, 5.842], [7.467, 2.858, 7.758], [7.366, 8.179, 9.786], [6.746, 1.524, 16.362], [5.334, 3.785, 13.004], [4.41, 3.12, 7.755], [1.981, 0.748, 6.256], [3.214, 1.684, 11.698], [9.763, 2.784, 12.017], [0.532, 1.936, 9.859], [3.92, 0.164, 11.906], [7.337, 3.072, 6.15], [9.196, 7.953, 7.696], [1.437, 8.235, 7.62], [0.4, 9.34, 11.151], [4.066, 0.919, 20.474], [7.818, 3.808, 16.434], [2.392, 0.744, 23.945], [0.64, 7.143, 24.369], [4.1, 3.618, 20.69], [2.396, 9.991, 22.361], [0.476, 0.787, 20.269], [5.893, 9.998, 22.357], [9.391, 0.746, 23.943], [5.893, 7.472, 22.558], [9.173, 10.368, 20.114], [5.892, 0.748, 23.942], [9.353, 4.261, 18.58], [4.366, 7.876, 17.026], [5.892, 2.222, 22.552], [9.567, 5.144, 16.523], [7.643, 8.585, 22.841], [7.643, 4.703, 24.314], [5.892, 5.998, 23.946], [0.644, 3.331, 22.843], [4.144, 4.702, 24.318], [0.892, 8.807, 15.615], [7.617, 7.614, 19.115], [0.577, 2.502, 18.929], [5.906, 6.499, 18.833], [4.158, 6.148, 20.557], [0.596, 3.586, 20.647], [9.99, 4.453, 14.668], [0.642, 4.701, 24.314], [9.393, 7.466, 22.548], [9.305, 1.491, 18.562], [7.646, 7.145, 24.368], [5.939, 9.038, 18.746], [7.643, 3.335, 22.84], [2.392, 7.464, 22.555], [5.658, 1.078, 18.565], [4.141, 8.583, 22.845], [9.374, 5.176, 20.374], [7.643, 9.953, 24.316], [0.641, 9.95, 24.312], [5.786, 3.71, 18.737], [2.392, 2.214, 22.553], [0.871, 8.731, 20.528], [2.255, 1.389, 18.738], [4.14, 7.144, 24.373], [5.895, 5.047, 20.286], [9.394, 2.217, 22.554], [2.144, 4.774, 14.012], [2.33, 6.795, 18.945], [2.487, 5.05, 20.295], [4.142, 3.334, 22.843], [4.263, 7.689, 19.164], [7.576, 6.149, 20.592], [2.342, 10.324, 20.132], [2.392, 5.994, 23.946], [5.892, 4.75, 22.359], [4.142, 1.894, 24.369], [4.144, 9.952, 24.318], [4.037, 2.39, 18.969], [7.641, 1.895, 24.367], [9.39, 9.994, 22.358], [8.293, 2.258, 14.345], [5.818, 10.364, 20.307], [9.393, 4.744, 22.357], [0.642, 1.892, 24.372], [8.795, 9.315, 18.463], [9.348, 8.41, 16.572], [0.381, 3.154, 16.882], [9.392, 5.997, 23.94], [0.476, 8.017, 17.93], [0.643, 8.58, 22.84], [2.395, 4.743, 22.362], [3.81, 5.428, 15.842], [1.999, 2.042, 15.018], [10.432, 2.435, 14.179], [2.442, 3.729, 16.243], [3.942, 10.049, 15.525], [0.538, 6.553, 13.733], [1.108, 5.774, 16.518], [4.222, 8.894, 20.763], [3.981, 2.595, 16.97], [10.424, 0.492, 14.342], [8.415, 4.806, 11.306], [0.791, 6.089, 20.586], [5.594, 10.007, 16.647], [6.616, 3.91, 12.016], [9.523, 6.914, 15.27], [7.528, 1.001, 20.289], [2.921, 9.264, 18.541], [8.478, 6.789, 17.421], [9.536, 7.088, 19.664], [2.337, 7.7, 16.626], [7.519, 2.568, 18.524], [2.835, 7.25, 14.288], [0.011, 8.133, 10.054], [7.671, 3.651, 20.586], [2.025, 10.274, 14.039], [7.61, 8.951, 20.748]]}, "run_times": ["melt and quench of 2 cells with the learned potential PET-MAD, 64 runs (170 atoms): 2,748 to 5,863 s each on 4 vCPUs (AMD EPYC, Intel Xeon).", "r²SCAN relaxation in VASP, 128 runs (170 atoms): 1,240 to 6,112 s each on 16 vCPUs (AMD EPYC, Intel Xeon).", "HSE06 single point in VASP, 4 runs (170 atoms): 1,778 to 3,280 s each on 16 vCPUs (AMD EPYC)."]}